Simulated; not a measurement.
{"formula": "Ni4GeSi", "space_group": "P4mm", "property": "relaxed structure and formation energy", "method": {"name": "r²SCAN", "program": "dft", "known_error": "On alloys and other crystals with few anions or none in our tests, it missed measured formation enthalpies by 0.05 eV per atom and volumes by 1.5% on average. Its competing phases and elements may have used any of our builds. Put on one zero, their energies agreed within 0.13 meV per atom in nine of ten, but about one magnetic run in fifty ended in another state."}, "notes": ["A learned potential took the relaxation's first steps, and DFT finished it. No distortion of lower symmetry was looked for, except any that an order of spins or orbitals brings, so the crystal may be unstable against one.", "The hull is built from a list of measured and predicted phases of these elements, in the same method. Most of those were relaxed by a learned potential and then loosely by DFT, which in a few left the potential's cell as it was.", "In our tests the cohesive energies of 22 transition metals missed by 0.4 eV per atom on average, and a compound carries its elements' errors in proportion.", "The states at the Fermi level are averaged over about 0.1 eV.", "A label such as Ni1 counts that element's sites, in the structure's order.", "The formation energy is relative to ferromagnetic fcc Ni, diamond Ge and diamond Si."], "values": {"formation_energy_eV_per_atom": -0.349, "energy_above_hull_meV_per_atom": 56, "cohesive_energy_eV_per_atom": 4.88, "band_gap_eV": 0.0, "states_at_fermi_level_per_eV_per_atom": 0.2, "unenhanced_sommerfeld_coefficient_mJ_per_K2_per_mol_of_atoms": 0.48, "density_g_per_cm3": 7.96, "volume_Å3_per_atom": 11.67, "magnetic_order": "none", "dimensions_of_bonding": 3, "is_polar": true, "nearest_neighbours_Å": {"Ni–Si": 2.22, "Ni–Ge": 2.28}, "neighbours": {"Ni1": "1 Ge at 2.28 Å, 4 Si at 2.49 Å and 8 Ni (4 at 2.65 and 4 at 2.97 Å)", "Ni2": "1 Si at 2.22 Å, 4 Ge at 2.51 Å and 8 Ni (4 at 2.79 and 4 at 2.97 Å)", "Ni3": "2 Si at 2.28 Å, 2 Ge at 2.36 Å and 8 Ni (4 at 2.43, 2 at 2.65 and 2 at 2.79 Å) [cuboctahedron]", "Ge": "9 Ni (1 at 2.28, 4 at 2.36 and 4 at 2.51 Å)", "Si": "9 Ni (1 at 2.22, 4 at 2.28 and 4 at 2.49 Å)"}, "shortest_distances_of_other_pairs_Å": {"Ge–Ge": 3.44, "Si–Si": 3.44, "Ge–Si": 3.71}, "lowest_mixture_of_other_formulas": [{"formula": "Ni6Ge2Si", "space_group": "P-62m", "share_of_atoms": 0.75, "formation_energy_eV_per_atom": -0.363, "structure_is_from": "OQMD"}, {"formula": "Ni2Si", "space_group": "Pnma", "share_of_atoms": 0.25, "formation_energy_eV_per_atom": -0.529, "structure_is_from": "the Materials Project"}], "energy_above_that_mixture_meV_per_atom": 56}, "structure": {"cell": {"a": 3.444, "c": 5.905}, "sites": [["Ni", "1a", 0, 0, 0], ["Ni", "1b", 0.5, 0.5, 0.2869], ["Ni", "2c", 0.5, 0, 0.6596], ["Ge", "1a", 0, 0, 0.3866], ["Si", "1b", 0.5, 0.5, 0.9116]], "relaxed_in": "r²SCAN", "before_relaxation": {"source": "a calculated one from the Open Quantum Materials Database", "space_group": "P4mm", "cell": {"a": 3.478, "c": 5.985}, "sites": [["Ni", "1a", 0, 0, 0], ["Ni", "1b", 0.5, 0.5, 0.2853], ["Ni", "2c", 0.5, 0, 0.6596], ["Ge", "1a", 0, 0, 0.3861], ["Si", "1b", 0.5, 0.5, 0.9115]]}}, "notes_on_the_results": {"notes": ["Another structure of this formula, one from Alexandria in space group Pnma, lies 45 meV per atom below the crystal. That structure has a formation energy of −0.394 eV per atom and 11.3 Å³ per atom, and is listed with 24 atoms in its primitive cell. On its own mesh of k-points, that structure's gap is zero in r²SCAN.", "No lower state came from starting with parallel spins.", "Its electrons could fill whole bands, but these overlap the next by at least 1.74 eV."]}, "run_times": {"relaxation_and_ground_state": ["The learned potential PET-OMat, first guess at the structure, which DFT may not use (6 atoms): 6 s on 4 vCPUs (AMD EPYC).", "r²SCAN single point, 5 runs (6 atoms): from 7 s (432 k-points, light settings) to 17 s (432 k-points, spin-polarised, light settings) on 4 vCPUs (Intel Xeon), summing to 61 s.", "r²SCAN relaxation (6 atoms, 512 k-points, 6 steps): 22 s on 4 vCPUs (Intel Xeon).", "r²SCAN single point with band energies (6 atoms, 640 k-points, bands at 288 k-points): 21 s on 4 vCPUs (Intel Xeon).", "Together these used 7.3 vCPU-minutes."]}}